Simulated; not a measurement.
{"material": "YS on AlGaN₂(000-1)", "family": "contacts to nitride semiconductors", "design": {"semiconductor": "AlGaN2", "face": "(000-1)", "contact": "YS"}, "name": "YS on AlGaN₂(000-1)", "semiconductor": "AlGaN2", "semiconductor_face": "(000-1)", "contact": "YS", "contact_structure": "relaxed from COD 1539528", "contact_space_group": "Fm-3m", "spin": "none, so any magnetic order is left out", "terminating_element": null, "segregated_element": null, "method": "Periodic cells of alternating semiconductor and contact, each with two interfaces and its own orientation of the contact, which takes the strain. The learned potential PET-MAD chose each cell's endings and arrangement. Our DFT code then relaxed all but the semiconductor's middle in r²SCAN (PAW, 480 eV). That build's own runs of the bulk crystals set its energies and levels against tables of the crystals' lattices, energies of formation and HSE06 band edges. Those tables and the comparison with measurements were made beforehand, with older builds of our DFT code. The potential searched each cell twice, on slabs with 6 and with 12 Å of the contact, and the first structure was kept unless the second was over 0.02 J/m² lower by that potential. A barrier joins r²SCAN's Fermi level to the bulk's HSE06 band edges through the electrostatic potential in that middle, with spin–orbit coupling in the valence edge. It is the named face's, and the interface energy is the mean of that face's and the opposite one's. The interface energy is against the bulk semiconductor and the strained contact, whose strain energy is the learned potential's, at the chemical potentials given, which are in the middle of any range that is left free, and against the pure element for any added atoms. That with no reservoir has each cell at the potentials that favour it least, of those that the two crystals allow with the difference between the two mixed elements held as given. A relaxation has settled once its forces are under 0.12 eV/Å and the next step promises under 0.03 eV, or once they are under 0.35 eV/Å and two steps have gained under 0.03 eV.", "check_against_measurements": {"summary": "This method failed its comparison with measurements on such contacts. Against published electron barriers of 13 contacts on GaN and AlN, it was 1.16 eV off (root mean square), though studies of n-type and p-type layers differ by more than that among themselves. Within one study, the difference between two contacts was 1.00 eV off, which is worse than the 0.42 eV of predicting none. AlGaN₂, BN, most compounds and interface energies are unchecked. That comparison came before the search was made to favour stoichiometric faces, and a rerun of most of its cases was still worse than predicting none. The calculated gaps of GaN and AlN are 3.15 and 5.61 eV, against a measured 3.43 (Liu et al., MRS Proceedings) and 6.02 (Physical Review B 82, 075208, 2010). So these values are this method's, and aren't known to be a real contact's.", "properties": {}}, "notes": ["across this face the ordered alloy is a stack of pure planes, and each face is tried with only three of its four endings, so which parent compound's layer the contact meets, and a surplus of up to a plane, needn't be a preference", "on this polar face the barrier is rough, as the potential's slope in the semiconductor's middle is followed in a straight line to the face", "every interface is clean and at 0 K; the search lets the outer 3 to 4 Å of each crystal mix, which for a reactive metal can take up most or all of the contact, as that may be only 11 Å thick", "the search is short and can miss the lowest arrangement, and the barriers have no image lowering or band bending", "the k-mesh is shifted to leave out the zone's centre, so states at a band's very edge aren't sampled; a negative barrier means that the Fermi level lies in the band, and its size is rough", "VASP supplied the band edges' small steps from the k-mesh to the true extrema, and the spin–orbit shift", "the two mixed elements' chemical potentials differ as the energies of formation of AlN and GaN do, or as nearly as the contact allows", "in choosing the cells, any more or less N than a stoichiometric face has was priced at whichever end of the semiconductor's range of chemical potentials favours it least", "AlGaN₂ is an ordered crystal, which stands for the alloy with equal parts", "the search could add or remove outer atoms, so the element that meets the contact needn't be the one that usually ends this face"], "caution": "Some of these results are doubtful; see the notes after them.", "electron_barrier_eV": 1.03, "hole_barrier_eV": 3.15, "hse06_band_gap_eV": 4.18, "interface_energy_J_per_m2": 0.64, "interface_energy_with_no_reservoir_J_per_m2": 1.44, "values_are": "means over the cells", "cells_without_a_result": 0, "barrier_standard_error_eV": 0.46, "barrier_standard_error_is": "from these cells' scatter", "chemical_potentials_against_the_elements_eV": {"Al": -2.6, "Ga": -0.65, "N": -0.65, "Y": -2.28, "S": -2.28}, "cells": [{"contact_face": "(111)", "contact_strains_percent": [6.5, 6.5], "area_angstrom2": 60.0, "formula": "Al28Ga28N59S21Y19", "electron_barrier_eV": 0.57, "hole_barrier_eV": 3.61, "interface_energy_J_per_m2": 0.69, "rough_electron_barrier_at_the_opposite_face_eV": 2.03, "k_mesh": [4, 4, 1], "largest_force_eV_per_angstrom": 0.088, "relaxation_settled": true, "thickest_mixed_layer_angstrom": 0.0, "contact_atoms": 40, "contact_atoms_over_3.6_angstrom_from_the_semiconductors": 28, "structure_from_the_learned_potential": {"lattice_angstrom": [[6.291, 5.448, 0.0], [-7.864, 2.724, 0.0], [-0.14, 2.483, 39.092]], "species": ["Y", "Y", "Y", "Y", "S", "S", "S", "S", "Y", "Y", "Y", "S", "N", "Y", "N", "N", "Ga", "Ga", "Ga", "N", "N", "Ga", "N", "N", "Ga", "N", "N", "Ga", "N", "Ga", "Al", "Al", "Al", "Al", "Al", "Al", "Al", "N", "N", "N", "N", "N", "N", "N", "Ga", "Ga", "Ga", "Ga", "Ga", "Ga", "Ga", "N", "N", "N", "N", "N", "N", "N", "Al", "Al", "Al", "Al", "Al", "Al", "Al", "N", "N", "N", "N", "N", "N", "N", "Ga", "Ga", "Ga", "Ga", "Ga", "Ga", "Ga", "N", "N", "N", "N", "N", "N", "N", "Al", "Al", "Al", "Al", "Al", "Al", "Al", "N", "N", "N", "N", "N", "N", "N", "Ga", "Ga", "Ga", "Ga", "Ga", "Ga", "Ga", "N", "N", "N", "N", "N", "N", "N", "Al", "Al", "Al", "Al", "Al", "Al", "Al", "N", "N", "N", "N", "N", "N", "N", "Y", "Y", "Y", "S", "S", "S", "S", "Y", "Y", "Y", "Y", "S", "S", "S", "S", "S", "S", "S", "S", "Y", "Y", "Y", "Y", "S", "S", "S", "S"], "cartesian_positions_angstrom": [[-1.55, 4.102, -14.214], [2.324, 2.771, -14.346], [1.538, 6.78, -14.343], [5.556, 5.475, -14.239], [3.187, 5.022, -12.906], [-4.024, 3.628, -12.854], [-0.771, 6.326, -12.768], [0.023, 2.355, -12.737], [-2.529, 1.819, -10.957], [1.243, 4.476, -10.855], [-3.084, 5.709, -10.865], [5.631, 5.538, -9.999], [1.739, 6.563, -10.073], [-5.326, 3.324, -10.257], [-3.109, 3.688, -9.956], [2.784, 3.108, -10.01], [1.592, 6.34, -8.115], [-3.061, 3.632, -8.032], [3.061, 3.559, -8.098], [-4.701, 2.733, -7.384], [0.051, 5.452, -7.319], [-1.533, 0.847, -7.849], [3.138, 5.394, -7.38], [-3.174, 5.45, -7.336], [-1.545, 6.354, -7.559], [-1.549, 2.689, -7.334], [1.528, 2.802, -7.227], [-0.032, 3.616, -8.356], [-7.884, 2.709, -7.088], [-6.32, 3.686, -7.288], [-4.652, 2.68, -5.388], [-3.179, 5.431, -5.382], [-1.547, 2.734, -5.423], [0.032, 5.426, -5.4], [-0.036, -0.015, -5.219], [1.566, 2.806, -5.341], [3.141, 5.434, -5.433], [-6.259, 3.633, -4.888], [3.155, 3.643, -4.818], [-3.132, 3.625, -4.849], [-1.577, 6.323, -4.838], [-1.599, 0.92, -4.822], [-0.009, 3.64, -4.802], [1.587, 6.342, -4.841], [-6.291, 3.632, -2.846], [3.145, 3.632, -2.846], [-3.145, 3.632, -2.846], [-1.573, 6.356, -2.846], [-1.573, 0.908, -2.846], [0.0, 3.632, -2.846], [1.573, 6.356, -2.846], [-4.718, 2.724, -2.178], [-3.145, 5.448, -2.178], [-1.573, 2.724, -2.178], [0.0, 5.448, -2.178], [0.0, 0.0, -2.178], [1.573, 2.724, -2.178], [3.145, 5.448, -2.178], [-4.718, 2.724, -0.286], [-3.145, 5.448, -0.286], [-1.573, 2.724, -0.286], [0.0, 5.448, -0.286], [0.0, 0.0, -0.286], [1.573, 2.724, -0.286], [3.145, 5.448, -0.286], [-6.291, 3.632, 0.286], [3.145, 3.632, 0.286], [-3.145, 3.632, 0.286], [-1.573, 6.356, 0.286], [-1.573, 0.908, 0.286], [0.0, 3.632, 0.286], [1.573, 6.356, 0.286], [-6.291, 3.632, 2.252], [3.145, 3.632, 2.252], [-3.145, 3.632, 2.252], [-1.573, 6.356, 2.252], [-1.573, 0.908, 2.252], [0.0, 3.632, 2.252], [1.573, 6.356, 2.252], [-4.718, 2.724, 2.919], [-3.145, 5.448, 2.919], [-1.573, 2.724, 2.919], [0.0, 5.448, 2.919], [0.0, 0.0, 2.919], [1.573, 2.724, 2.919], [3.145, 5.448, 2.919], [-4.721, 2.736, 4.81], [-3.146, 5.451, 4.808], [-1.566, 2.719, 4.812], [0.004, 5.444, 4.805], [0.009, 0.002, 4.807], [1.569, 2.725, 4.809], [3.142, 5.442, 4.812], [-6.294, 3.642, 5.411], [3.137, 3.621, 5.401], [-3.139, 3.635, 5.379], [-1.568, 6.356, 5.39], [-1.569, 0.895, 5.379], [0.005, 3.632, 5.402], [1.567, 6.366, 5.373], [-1.57, 0.89, 7.322], [-3.119, 3.645, 7.322], [-1.576, 6.361, 7.338], [1.551, 6.378, 7.31], [0.021, 3.619, 7.363], [-6.298, 3.66, 7.376], [3.117, 3.614, 7.363], [-1.565, 2.7, 7.987], [-4.697, 2.75, 7.973], [3.116, 5.458, 7.961], [0.0, -0.007, 8.042], [-3.145, 5.459, 8.029], [-0.007, 5.45, 8.011], [1.565, 2.725, 8.125], [-1.562, 2.618, 9.847], [-4.635, 2.802, 9.825], [0.022, -0.003, 9.922], [3.046, 5.501, 9.8], [-3.169, 5.466, 9.894], [0.023, 5.443, 9.877], [1.57, 2.728, 10.104], [-3.06, 3.652, 10.522], [-0.081, 3.644, 10.55], [3.177, 3.715, 10.555], [-1.612, 0.816, 10.503], [1.532, 6.442, 10.493], [-6.247, 3.567, 10.582], [-1.559, 6.332, 10.707], [4.226, 4.836, 12.221], [0.451, 7.494, 12.244], [-1.572, 4.251, 12.148], [-1.042, 2.467, 14.182], [-1.654, 6.543, 14.039], [-4.792, 3.727, 14.168], [2.252, 5.376, 14.088], [-6.438, 5.654, 15.591], [-2.517, 4.318, 15.826], [-3.27, 8.438, 15.835], [0.646, 7.027, 15.882], [-0.922, 8.87, 16.953], [-0.128, 4.729, 16.927], [-4.108, 6.146, 16.896], [3.008, 7.492, 17.187], [2.143, 5.071, 20.362], [-1.732, 6.587, 20.354], [-0.805, 2.512, 20.321], [-4.97, 3.97, 20.351], [-0.968, 8.82, 21.551], [2.979, 7.47, 19.837], [-4.038, 6.133, 21.555], [-0.209, 4.779, 21.54], [-6.446, 5.67, 23.311], [-2.466, 4.384, 23.368], [-3.228, 8.351, 23.371], [0.544, 7.019, 23.327]]}, "structure_relaxed_in_r2scan": {"lattice_angstrom": [[6.291, 5.448, 0.0], [-7.864, 2.724, 0.0], [-0.065, 2.282, 39.215]], "species": ["Y", "Y", "Y", "Y", "S", "S", "S", "S", "Y", "Y", "Y", "S", "N", "Y", "N", "N", "Ga", "Ga", "Ga", "N", "N", "Ga", "N", "N", "Ga", "N", "N", "Ga", "N", "Ga", "Al", "Al", "Al", "Al", "Al", "Al", "Al", "N", "N", "N", "N", "N", "N", "N", "Ga", "Ga", "Ga", "Ga", "Ga", "Ga", "Ga", "N", "N", "N", "N", "N", "N", "N", "Al", "Al", "Al", "Al", "Al", "Al", "Al", "N", "N", "N", "N", "N", "N", "N", "Ga", "Ga", "Ga", "Ga", "Ga", "Ga", "Ga", "N", "N", "N", "N", "N", "N", "N", "Al", "Al", "Al", "Al", "Al", "Al", "Al", "N", "N", "N", "N", "N", "N", "N", "Ga", "Ga", "Ga", "Ga", "Ga", "Ga", "Ga", "N", "N", "N", "N", "N", "N", "N", "Al", "Al", "Al", "Al", "Al", "Al", "Al", "N", "N", "N", "N", "N", "N", "N", "Y", "Y", "Y", "S", "S", "S", "S", "Y", "Y", "Y", "Y", "S", "S", "S", "S", "S", "S", "S", "S", "Y", "Y", "Y", "Y", "S", "S", "S", "S"], "cartesian_positions_angstrom": [[-1.516, 4.203, -14.204], [2.329, 2.861, -14.392], [1.524, 6.887, -14.349], [5.542, 5.554, -14.248], [3.134, 5.103, -12.933], [-3.963, 3.744, -12.922], [-0.762, 6.463, -12.723], [0.058, 2.406, -12.756], [-2.637, 1.838, -10.9], [1.181, 4.493, -10.849], [-3.264, 5.669, -10.889], [5.54, 5.476, -10.026], [1.624, 6.55, -10.045], [-5.651, 3.037, -10.617], [-3.263, 3.663, -9.968], [2.737, 3.339, -9.967], [1.578, 6.403, -8.073], [-3.15, 3.619, -8.058], [3.027, 3.59, -8.07], [-4.673, 2.72, -7.25], [0.031, 5.466, -7.301], [-1.517, 0.839, -7.839], [3.131, 5.421, -7.354], [-3.179, 5.458, -7.342], [-1.562, 6.387, -7.594], [-1.578, 2.698, -7.348], [1.516, 2.749, -7.235], [-0.031, 3.626, -8.247], [-7.827, 2.746, -7.114], [-6.275, 3.67, -7.872], [-4.702, 2.715, -5.383], [-3.181, 5.436, -5.4], [-1.571, 2.732, -5.437], [0.032, 5.426, -5.397], [0.012, 0.019, -5.271], [1.554, 2.734, -5.386], [3.135, 5.438, -5.431], [-6.269, 3.639, -4.772], [3.14, 3.636, -4.807], [-3.137, 3.636, -4.81], [-1.575, 6.335, -4.818], [-1.59, 0.917, -4.805], [-0.014, 3.629, -4.796], [1.581, 6.346, -4.802], [-6.291, 3.632, -2.846], [3.145, 3.632, -2.846], [-3.145, 3.632, -2.846], [-1.573, 6.356, -2.846], [-1.573, 0.908, -2.846], [0.0, 3.632, -2.846], [1.573, 6.356, -2.846], [-4.718, 2.724, -2.178], [-3.145, 5.448, -2.178], [-1.573, 2.724, -2.178], [0.0, 5.448, -2.178], [0.0, 0.0, -2.178], [1.573, 2.724, -2.178], [3.145, 5.448, -2.178], [-4.718, 2.724, -0.286], [-3.145, 5.448, -0.286], [-1.573, 2.724, -0.286], [0.0, 5.448, -0.286], [0.0, 0.0, -0.286], [1.573, 2.724, -0.286], [3.145, 5.448, -0.286], [-6.291, 3.632, 0.286], [3.145, 3.632, 0.286], [-3.145, 3.632, 0.286], [-1.573, 6.356, 0.286], [-1.573, 0.908, 0.286], [0.0, 3.632, 0.286], [1.573, 6.356, 0.286], [-6.291, 3.632, 2.252], [3.145, 3.632, 2.252], [-3.145, 3.632, 2.252], [-1.573, 6.356, 2.252], [-1.573, 0.908, 2.252], [0.0, 3.632, 2.252], [1.573, 6.356, 2.252], [-4.718, 2.724, 2.919], [-3.145, 5.448, 2.919], [-1.573, 2.724, 2.919], [0.0, 5.448, 2.919], [0.0, 0.0, 2.919], [1.573, 2.724, 2.919], [3.145, 5.448, 2.919], [-4.72, 2.732, 4.808], [-3.148, 5.452, 4.805], [-1.565, 2.723, 4.808], [-0.002, 5.443, 4.805], [0.005, 0.001, 4.805], [1.572, 2.724, 4.807], [3.141, 5.443, 4.808], [-6.294, 3.64, 5.406], [3.139, 3.625, 5.403], [-3.138, 3.637, 5.378], [-1.573, 6.357, 5.386], [-1.571, 0.9, 5.378], [0.008, 3.63, 5.406], [1.566, 6.361, 5.374], [-1.57, 0.882, 7.324], [-3.119, 3.646, 7.324], [-1.573, 6.358, 7.335], [1.549, 6.374, 7.318], [0.026, 3.617, 7.374], [-6.293, 3.663, 7.375], [3.118, 3.614, 7.37], [-1.565, 2.696, 7.976], [-4.697, 2.747, 7.968], [3.117, 5.455, 7.96], [0.006, -0.01, 8.024], [-3.141, 5.46, 8.018], [-0.01, 5.449, 8.013], [1.572, 2.724, 8.136], [-1.556, 2.618, 9.841], [-4.636, 2.796, 9.829], [0.021, 0.002, 9.911], [3.044, 5.49, 9.816], [-3.166, 5.469, 9.899], [0.003, 5.43, 9.892], [1.569, 2.722, 10.138], [-3.059, 3.648, 10.488], [-0.086, 3.638, 10.563], [3.183, 3.712, 10.563], [-1.612, 0.823, 10.484], [1.526, 6.432, 10.476], [-6.247, 3.555, 10.569], [-1.566, 6.348, 10.671], [4.298, 4.843, 12.232], [0.436, 7.432, 12.238], [-1.633, 4.172, 12.199], [-1.02, 2.318, 14.088], [-1.634, 6.441, 13.978], [-4.69, 3.622, 14.09], [2.28, 5.292, 14.037], [-6.38, 5.552, 15.516], [-2.461, 4.18, 15.835], [-3.227, 8.328, 15.842], [0.73, 6.917, 15.875], [-0.851, 8.783, 16.866], [-0.059, 4.603, 16.854], [-4.067, 6.024, 16.825], [3.07, 7.379, 17.194], [2.284, 5.004, 20.457], [-1.61, 6.483, 20.44], [-0.708, 2.419, 20.431], [-4.832, 3.852, 20.448], [-0.839, 8.715, 21.705], [3.11, 7.389, 19.904], [-3.9, 6.037, 21.67], [-0.071, 4.695, 21.704], [-6.382, 5.57, 23.376], [-2.361, 4.312, 23.464], [-3.104, 8.213, 23.455], [0.62, 6.919, 23.412]]}}, {"contact_face": "(111)", "contact_strains_percent": [6.5, 6.5], "area_angstrom2": 60.0, "formula": "Al27Ga28N60S19Y20", "electron_barrier_eV": 1.5, "hole_barrier_eV": 2.69, "interface_energy_J_per_m2": 0.59, "rough_electron_barrier_at_the_opposite_face_eV": 1.87, "k_mesh": [4, 4, 1], "largest_force_eV_per_angstrom": 0.044, "relaxation_settled": true, "thickest_mixed_layer_angstrom": 5.6, "contact_atoms": 39, "contact_atoms_over_3.6_angstrom_from_the_semiconductors": 19, "structure_from_the_learned_potential": {"lattice_angstrom": [[6.291, 5.448, 0.0], [-7.864, 2.724, 0.0], [1.392, -2.848, 37.667]], "species": ["Y", "Y", "Y", "Y", "S", "S", "S", "S", "Y", "Y", "Y", "N", "N", "Y", "N", "N", "Ga", "Ga", "Ga", "N", "N", "N", "N", "Ga", "N", "Ga", "N", "Ga", "Ga", "Al", "Al", "Al", "Al", "Al", "Al", "Al", "N", "N", "N", "N", "N", "N", "N", "Ga", "Ga", "Ga", "Ga", "Ga", "Ga", "Ga", "N", "N", "N", "N", "N", "N", "N", "Al", "Al", "Al", "Al", "Al", "Al", "Al", "N", "N", "N", "N", "N", "N", "N", "Ga", "Ga", "Ga", "Ga", "Ga", "Ga", "Ga", "N", "N", "N", "N", "N", "N", "N", "Al", "Al", "Al", "Al", "Al", "Al", "Al", "N", "N", "N", "N", "N", "N", "N", "Ga", "Ga", "Ga", "Ga", "Ga", "Ga", "Ga", "N", "N", "N", "N", "N", "N", "N", "Al", "Al", "Al", "Al", "Al", "Al", "N", "N", "N", "N", "N", "N", "N", "Y", "Y", "Y", "Y", "S", "S", "S", "S", "Y", "Y", "Y", "Y", "N", "S", "S", "S", "S", "S", "S", "S", "Y", "Y", "Y", "Y", "S", "S", "S", "S"], "cartesian_positions_angstrom": [[-2.966, 3.743, -14.555], [0.174, 6.493, -14.053], [0.939, 2.403, -14.041], [4.104, 5.079, -13.982], [-0.732, 4.227, -12.888], [-3.695, 1.493, -12.698], [3.25, 2.84, -12.572], [0.129, 0.163, -12.418], [-1.632, 1.973, -10.268], [-5.209, 3.089, -10.828], [1.69, 4.735, -10.704], [0.442, 6.502, -10.142], [-3.118, 3.574, -10.002], [-1.56, 5.284, -10.486], [-0.159, 3.641, -9.918], [3.167, 5.529, -9.135], [1.32, 6.496, -8.354], [-3.258, 3.639, -8.047], [-0.046, 3.594, -7.983], [6.203, 5.561, -7.27], [-4.792, 2.694, -7.379], [0.03, 5.434, -7.3], [-3.199, 5.484, -7.36], [-1.977, 0.691, -7.477], [-1.676, 2.651, -7.358], [3.111, 3.974, -7.629], [1.582, 2.843, -7.29], [-6.404, 3.79, -8.284], [-1.566, 6.435, -7.41], [-4.738, 2.7, -5.467], [-3.183, 5.416, -5.372], [-1.596, 2.738, -5.408], [0.062, 5.42, -5.376], [0.016, 0.072, -5.348], [1.561, 2.719, -5.394], [3.165, 5.436, -5.313], [-6.27, 3.636, -4.827], [3.139, 3.609, -4.801], [-3.169, 3.621, -4.852], [-1.568, 6.357, -4.918], [-1.558, 0.939, -4.784], [-0.017, 3.624, -4.832], [1.586, 6.352, -4.817], [-6.291, 3.632, -2.846], [3.145, 3.632, -2.846], [-3.145, 3.632, -2.846], [-1.573, 6.356, -2.846], [-1.573, 0.908, -2.846], [0.0, 3.632, -2.846], [1.573, 6.356, -2.846], [-4.718, 2.724, -2.178], [-3.145, 5.448, -2.178], [-1.573, 2.724, -2.178], [0.0, 5.448, -2.178], [0.0, 0.0, -2.178], [1.573, 2.724, -2.178], [3.145, 5.448, -2.178], [-4.718, 2.724, -0.286], [-3.145, 5.448, -0.286], [-1.573, 2.724, -0.286], [0.0, 5.448, -0.286], [0.0, 0.0, -0.286], [1.573, 2.724, -0.286], [3.145, 5.448, -0.286], [-6.291, 3.632, 0.286], [3.145, 3.632, 0.286], [-3.145, 3.632, 0.286], [-1.573, 6.356, 0.286], [-1.573, 0.908, 0.286], [0.0, 3.632, 0.286], [1.573, 6.356, 0.286], [-6.291, 3.632, 2.252], [3.145, 3.632, 2.252], [-3.145, 3.632, 2.252], [-1.573, 6.356, 2.252], [-1.573, 0.908, 2.252], [0.0, 3.632, 2.252], [1.573, 6.356, 2.252], [-4.718, 2.724, 2.919], [-3.145, 5.448, 2.919], [-1.573, 2.724, 2.919], [0.0, 5.448, 2.919], [0.0, 0.0, 2.919], [1.573, 2.724, 2.919], [3.145, 5.448, 2.919], [-4.718, 2.722, 4.814], [-3.141, 5.45, 4.814], [-1.568, 2.727, 4.808], [0.001, 5.448, 4.813], [0.002, -0.005, 4.808], [1.572, 2.727, 4.814], [3.142, 5.451, 4.808], [-6.295, 3.631, 5.384], [3.147, 3.637, 5.384], [-3.141, 3.629, 5.384], [-1.569, 6.356, 5.399], [-1.572, 0.907, 5.378], [-0.002, 3.634, 5.398], [1.571, 6.354, 5.398], [-1.572, 0.909, 7.32], [-1.548, 6.341, 7.364], [0.003, 3.663, 7.364], [1.547, 6.345, 7.364], [-3.136, 3.62, 7.336], [3.152, 3.647, 7.336], [-6.306, 3.632, 7.336], [0.0, 5.45, 8.092], [-4.725, 2.73, 7.986], [-3.146, 5.441, 7.986], [1.58, 2.729, 7.987], [-1.592, 8.169, 8.023], [-1.559, 2.711, 8.023], [3.151, 5.468, 8.023], [-4.713, 2.785, 9.849], [-3.198, 5.423, 9.85], [1.623, 2.693, 9.851], [-1.629, 8.17, 9.899], [-1.54, 2.678, 9.897], [3.172, 5.502, 9.898], [-6.301, 3.592, 10.475], [3.115, 3.664, 10.474], [-3.104, 3.645, 10.475], [-1.573, 0.909, 10.706], [1.877, 6.58, 10.709], [0.041, 3.258, 10.711], [-1.918, 6.51, 10.71], [0.001, 5.45, 10.463], [0.467, 1.717, 12.268], [-3.293, 2.273, 12.268], [4.399, 4.188, 12.265], [-5.505, 2.416, 13.998], [-2.492, 4.911, 13.996], [1.705, 3.551, 14.0], [-1.574, 0.908, 14.04], [-4.714, 4.533, 15.625], [-0.686, 3.486, 15.704], [-1.355, 7.007, 15.697], [2.036, 5.832, 15.707], [-0.002, 5.441, 16.182], [0.725, 1.346, 16.894], [-3.111, 2.67, 16.912], [3.957, 4.137, 16.902], [-2.061, 5.027, 19.054], [1.401, 3.866, 19.095], [-5.603, 1.993, 19.09], [-1.566, 0.901, 20.213], [0.921, 1.396, 19.584], [-3.238, 2.824, 19.641], [3.911, 3.94, 19.617], [-0.018, 5.446, 20.586], [-4.73, 4.542, 21.856], [-0.765, 3.357, 22.216], [-1.493, 7.085, 22.224], [2.168, 5.894, 22.222]]}, "structure_relaxed_in_r2scan": {"lattice_angstrom": [[6.291, 5.448, 0.0], [-7.864, 2.724, 0.0], [1.052, -2.92, 37.539]], "species": ["Y", "Y", "Y", "Y", "S", "S", "S", "S", "Y", "Y", "Y", "N", "N", "Y", "N", "N", "Ga", "Ga", "Ga", "N", "N", "N", "N", "Ga", "N", "Ga", "N", "Ga", "Ga", "Al", "Al", "Al", "Al", "Al", "Al", "Al", "N", "N", "N", "N", "N", "N", "N", "Ga", "Ga", "Ga", "Ga", "Ga", "Ga", "Ga", "N", "N", "N", "N", "N", "N", "N", "Al", "Al", "Al", "Al", "Al", "Al", "Al", "N", "N", "N", "N", "N", "N", "N", "Ga", "Ga", "Ga", "Ga", "Ga", "Ga", "Ga", "N", "N", "N", "N", "N", "N", "N", "Al", "Al", "Al", "Al", "Al", "Al", "Al", "N", "N", "N", "N", "N", "N", "N", "Ga", "Ga", "Ga", "Ga", "Ga", "Ga", "Ga", "N", "N", "N", "N", "N", "N", "N", "Al", "Al", "Al", "Al", "Al", "Al", "N", "N", "N", "N", "N", "N", "N", "Y", "Y", "Y", "Y", "S", "S", "S", "S", "Y", "Y", "Y", "Y", "N", "S", "S", "S", "S", "S", "S", "S", "Y", "Y", "Y", "Y", "S", "S", "S", "S"], "cartesian_positions_angstrom": [[-2.61, 3.823, -14.53], [0.564, 6.486, -14.099], [1.347, 2.387, -14.125], [4.529, 5.095, -14.016], [-0.319, 4.21, -12.883], [-3.32, 1.568, -12.749], [3.638, 2.852, -12.698], [0.588, 0.168, -12.465], [-1.157, 2.197, -10.742], [-4.648, 3.002, -10.794], [2.08, 4.581, -10.693], [1.105, 6.463, -9.992], [-2.722, 3.638, -10.013], [-1.104, 5.417, -10.45], [0.231, 3.653, -9.913], [3.106, 5.451, -7.342], [1.516, 6.344, -8.055], [-3.028, 3.657, -8.05], [0.036, 3.604, -7.961], [6.249, 5.468, -7.196], [-4.674, 2.736, -7.379], [-0.011, 5.438, -7.269], [-3.183, 5.418, -7.25], [-1.606, 0.86, -8.164], [-1.542, 2.706, -7.29], [3.171, 3.588, -8.156], [1.588, 2.754, -7.221], [-6.311, 3.651, -7.513], [-1.628, 6.396, -7.824], [-4.672, 2.704, -5.401], [-3.165, 5.433, -5.378], [-1.563, 2.711, -5.415], [-0.005, 5.444, -5.383], [-0.04, -0.004, -5.319], [1.583, 2.769, -5.344], [3.14, 5.447, -5.45], [-6.274, 3.628, -4.84], [3.153, 3.648, -4.792], [-3.137, 3.619, -4.806], [-1.583, 6.346, -4.797], [-1.594, 0.909, -4.794], [-0.004, 3.634, -4.791], [1.572, 6.355, -4.82], [-6.291, 3.632, -2.846], [3.145, 3.632, -2.846], [-3.145, 3.632, -2.846], [-1.573, 6.356, -2.846], [-1.573, 0.908, -2.846], [0.0, 3.632, -2.846], [1.573, 6.356, -2.846], [-4.718, 2.724, -2.178], [-3.145, 5.448, -2.178], [-1.573, 2.724, -2.178], [0.0, 5.448, -2.178], [0.0, 0.0, -2.178], [1.573, 2.724, -2.178], [3.145, 5.448, -2.178], [-4.718, 2.724, -0.286], [-3.145, 5.448, -0.286], [-1.573, 2.724, -0.286], [0.0, 5.448, -0.286], [0.0, 0.0, -0.286], [1.573, 2.724, -0.286], [3.145, 5.448, -0.286], [-6.291, 3.632, 0.286], [3.145, 3.632, 0.286], [-3.145, 3.632, 0.286], [-1.573, 6.356, 0.286], [-1.573, 0.908, 0.286], [0.0, 3.632, 0.286], [1.573, 6.356, 0.286], [-6.291, 3.632, 2.252], [3.145, 3.632, 2.252], [-3.145, 3.632, 2.252], [-1.573, 6.356, 2.252], [-1.573, 0.908, 2.252], [0.0, 3.632, 2.252], [1.573, 6.356, 2.252], [-4.718, 2.724, 2.919], [-3.145, 5.448, 2.919], [-1.573, 2.724, 2.919], [0.0, 5.448, 2.919], [0.0, 0.0, 2.919], [1.573, 2.724, 2.919], [3.145, 5.448, 2.919], [-4.719, 2.72, 4.814], [-3.141, 5.449, 4.814], [-1.568, 2.728, 4.807], [0.0, 5.448, 4.811], [0.001, -0.005, 4.808], [1.57, 2.727, 4.814], [3.14, 5.45, 4.807], [-6.295, 3.632, 5.38], [3.148, 3.637, 5.38], [-3.142, 3.629, 5.38], [-1.567, 6.355, 5.397], [-1.572, 0.908, 5.374], [-0.002, 3.638, 5.397], [1.569, 6.352, 5.397], [-1.572, 0.909, 7.319], [-1.543, 6.339, 7.37], [0.001, 3.666, 7.37], [1.544, 6.34, 7.37], [-3.135, 3.619, 7.335], [3.153, 3.647, 7.335], [-6.306, 3.631, 7.334], [0.001, 5.448, 8.113], [-4.724, 2.727, 7.975], [-3.144, 5.441, 7.975], [1.579, 2.729, 7.975], [-1.59, 8.168, 8.011], [-1.56, 2.71, 8.012], [3.152, 5.466, 8.011], [-4.714, 2.782, 9.843], [-3.197, 5.423, 9.843], [1.622, 2.693, 9.843], [-1.629, 8.171, 9.891], [-1.541, 2.675, 9.894], [3.173, 5.5, 9.892], [-6.295, 3.592, 10.451], [3.114, 3.658, 10.452], [-3.107, 3.648, 10.452], [-1.571, 0.908, 10.671], [1.883, 6.583, 10.698], [0.042, 3.252, 10.698], [-1.921, 6.512, 10.696], [0.001, 5.448, 10.532], [0.5, 1.705, 12.272], [-3.301, 2.306, 12.273], [4.377, 4.17, 12.269], [-5.545, 2.448, 13.903], [-2.482, 4.884, 13.902], [1.736, 3.59, 13.901], [-1.572, 0.913, 13.98], [-4.718, 4.559, 15.574], [-0.694, 3.494, 15.675], [-1.348, 7.04, 15.687], [2.055, 5.818, 15.687], [0.004, 5.452, 16.085], [0.737, 1.378, 16.809], [-3.13, 2.68, 16.791], [3.976, 4.131, 16.82], [-2.09, 5.029, 18.927], [1.451, 3.874, 18.914], [-5.644, 2.042, 18.964], [-1.574, 0.931, 19.975], [0.934, 1.461, 19.61], [-3.272, 2.842, 19.548], [3.912, 3.935, 19.688], [-0.004, 5.434, 20.428], [-4.681, 4.514, 21.678], [-0.664, 3.306, 21.991], [-1.493, 7.071, 22.026], [2.238, 5.758, 21.985]]}}], "notes_on_the_results": {"notes": ["in cell 2 one or more of the contact's atoms have at least four N neighbours, as in their nitride, which the mixed layer's thickness can miss; the barrier is that of this reacted interface", "in cell 2 the two interfaces together hold much more N than the semiconductor's formula gives, as the search could add and remove atoms; a real contact with less N to draw on could have another barrier", "in cell 1 part of the thin contact has sheared or left its crystal's sites, and the interface energy includes what that gained", "in 1 of its 2 cells the two crystals have mixed, so the interface isn't abrupt: the barrier there is that of the mixed layer found, and not of the contact's own crystal and face, and the interface energy includes the heat of that reaction, as far as this thin cell and short search let it go", "the search could add or remove atoms at the chemical potentials given, as if from a reservoir, and the interface energy includes what that gained; had the two crystals been their only source, with pure elements left over or the alloy's proportions shifted, the same cells would give 1.44 J/m², or less if those elements reacted in turn", "in cell 2 the thin contact has sheared, changed its structure or lost its order, as most atoms in its middle have left its crystal's sites, and the interface energy includes what that gained"]}, "run_times": ["structure search with the learned potential PET-MAD, 3 runs (119 to 155 atoms): 779 to 899 s each on 16 vCPUs (AMD EPYC).", "r²SCAN relaxation in our DFT code, 2 runs (154 to 155 atoms): 582 to 917 s each on 16 vCPUs (AMD EPYC).", "structure search with the learned potential PET-MAD, 2 runs (151 to 156 atoms): 708 to 1,053 s each on 16 vCPUs (AMD EPYC, Intel Xeon).", "r²SCAN relaxation of a contact's cell in our DFT code, 2 runs (154 to 155 atoms): 58 to 231 s each on 16 vCPUs (AMD EPYC).", "r²SCAN single point of a contact's cell in our DFT code, 2 runs (154 to 155 atoms): 169 to 243 s each on 16 vCPUs (Intel Xeon).", "r²SCAN single point of the bulk semiconductor in our DFT code (4 atoms): 4 s on 16 vCPUs (AMD EPYC).", "r²SCAN single points of the bulk references in our DFT code, 4 runs (2 to 32 atoms): 4 to 33 s each on 8 vCPUs (AMD EPYC, Intel Xeon).", "r²SCAN single points of the bulk references in our DFT code, 3 runs (1 to 4 atoms): 4 to 7 s each on 16 vCPUs (AMD EPYC)."]}